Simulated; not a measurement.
{"formula": "ScHf2AlC", "space_group": "P4/mmm", "property": "electric field gradients and quadrupole couplings", "method": {"name": "r²SCAN", "program": "dft", "known_error": "In our tests on 74 crystals, 83 quadrupole couplings of various elements lay typically 10% from the measured ones, and within 25% four times in five, though small ones can be far off."}, "notes": ["The gradients are for atoms at rest. Vzz is the tensor's principal value of largest size. A coupling is the size of eQVzz/h, for the isotope's tabulated quadrupole moment Q (Stone, IAEA, INDC(NDS)-0833, 2021).", "Spin–orbit coupling is left out, which can move the gradients at and beside Hf. In our tests it moved some heavy elements' by next to nothing, and Bi's in Bi₂Se₃ by over half."], "caution": "Some of these results are doubtful; see the notes after them.", "values": {"sites": {"Sc": {"Vzz_1e21_V_per_m2": -9.9, "asymmetry": 0.0, "isotope": "45Sc", "quadrupole_coupling_size_MHz": 52.7, "highest_NQR_line_MHz": 11.3}, "Hf": {"Vzz_1e21_V_per_m2": -62.5, "asymmetry": 0.19, "isotope": "177Hf", "quadrupole_coupling_size_MHz": 5089, "highest_NQR_line_MHz": 1087}, "Al": {"Vzz_1e21_V_per_m2": 0.03}, "C": {"Vzz_1e21_V_per_m2": 0.48, "asymmetry": 0.0}}}, "structure": {"cell": {"a": 4.458, "c": 4.445}, "sites": [["Sc", "1a", 0, 0, 0], ["Hf", "2e", 0, 0.5, 0.5], ["Al", "1c", 0.5, 0.5, 0], ["C", "1b", 0, 0, 0.5]], "relaxed_in": "r²SCAN", "starting_structure": "a calculated one from the Alexandria database"}, "ground_state": {"method": "r²SCAN", "program": "dft", "energy_above_hull_meV_per_atom": 77, "magnetic_order": "none"}, "notes_on_the_results": {"notes": ["By Löwdin's projections, Al's p orbital along the axis of Vzz holds 0.88 electrons, and the two across it 0.90 each on average. These counts move charge from anions to cations, so they compare only between sites with like neighbours, and to about 0.03 electron. In our tests an imbalance of under 0.2 electron followed the gradient poorly.", "At Sc, Hf and C, a coarser mesh of k-points may change the gradient by up to a quarter, or by 0.04 × 10²¹ V/m² where it is small.", "At Al the asymmetry comes out as 0.00, with Vzz along c, and 27Al's coupling and highest NQR line as 0.116 and 0.035 MHz. Only Vzz is given as a value, and it shows only that the gradient is near zero, since in a metal so small a one may be mostly the k-mesh's noise."]}, "run_times": {"this_property": ["r²SCAN single point with electric field gradients, 2 runs (5 atoms): 18 s (1,960 k-points) and 30 s (4,212 k-points) on 4 vCPUs (AMD EPYC).", "r²SCAN single point (5 atoms, 972 k-points): 12 s on 4 vCPUs (AMD EPYC).", "Together these used 4.0 vCPU-minutes."]}}